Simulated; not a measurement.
{"material": "amorphous BeHfO₃ on InGaAs₂", "family": "amorphous insulators on silicon, germanium and other cubic channels", "design": {"channel": "InGaAs2", "host": "Hf", "guest": "Be", "share": 0.5, "nitrogen": 0}, "what": "one cell of amorphous BeHfO₃", "formula": "Be23Hf23O69", "method": "Quenched from the melt with the learned potential PET-MAD, which also gave the vibrations, and relaxed with its cell in r²SCAN (our DFT code). The gap with vibrations is from one snapshot, so its difference from the gap at rest is noisy. A gap is at Γ. It passes over one filled level for every 20 anions, and up to as many empty ones that are spread over fewer than ten atoms. The optical permittivity is from r²SCAN in VASP.", "check_against_measurements": {"summary": "This method failed its check, against internal photoemission from one group on 12 channels and photoemission from seven groups on silicon. Between channels, a change in the insulator's conduction edge over the channel's valence edge was 0.68 eV off (root mean square), where 0.5 was allowed and predicting no change gives 0.70. A change of insulator was 0.69 eV off for electrons, against 0.64, and 0.87 for holes, against 0.92. Without silica, both were about twice as far off as predicting no change. Against internal photoemission, the conduction edges of insulators other than silica lay 0.5 eV too low on silicon, on average, and 0.5 eV too high on germanium. Barriers for holes were 0.7 eV too high on average, and Al₂O₃'s and HfO₂'s on silicon 0.9 to 2.3 eV too high. Nine of the alloy channels weren't compared, SiGe among them. The channel's gap, which the barrier for electrons subtracts, is unchecked, as are the density, the permittivity and the bonds.", "properties": {}}, "caveats": ["By our own rule, a cell is partly crystallised if its cations' strongest Bragg peak is over half a perfect crystal's. Glassy ones have 0.15 to 0.4 of it, and some lie between.", "The hybrid's gaps of these glasses can miss those of real films by about 2 eV either way. Silica's is 9.9 eV against a measured 8.9 (Afanas'ev and Stesmans, 2000)."], "quench_ps": 13.8, "partly_crystallised": false, "density_g_cm3": 6.798, "optical_permittivity_zz": 3.582, "gap_ev": {"r2scan": 4.74, "hse06": 5.851, "dielectric_dependent_pbe0": 6.894, "dielectric_dependent_pbe0_with_vibrations": 6.411}, "cations": {"Be": {"anions_around": 3.652, "median_bond_angstrom": 1.61}, "Hf": {"anions_around": 6.304, "median_bond_angstrom": 2.093}}, "largest_force_left_ev_angstrom": 0.033, "structure_from_learned_potential": {"lattice_angstrom": [[11.016, 0.0, 0.0], [0.0, 11.016, 0.0], [0.0, 0.0, 11.016]], "sites_fractional": [["Be", 0.7636, 0.7217, 0.7693], ["O", 0.8801, 0.9419, 0.7382], ["O", 0.6928, 0.4795, 0.5082], ["O", 0.41, 0.9681, 0.7983], ["O", 0.6564, 0.0137, 0.7183], ["O", 0.8168, 0.4619, 0.1915], ["Be", 0.1811, 0.5929, 0.0836], ["Be", 0.8215, 0.1261, 0.3713], ["O", 0.6802, 0.6393, 0.2782], ["Hf", 0.3085, 0.7961, 0.1523], ["O", 0.2382, 0.3023, 0.6802], ["O", 0.1207, 0.8963, 0.1412], ["Hf", 0.4917, 0.9873, 0.3513], ["Hf", 0.6219, 0.4976, 0.9014], ["Hf", 0.0813, 0.6423, 0.7984], ["O", 0.9665, 0.9719, 0.5336], ["O", 0.9955, 0.4592, 0.7957], ["Hf", 0.1546, 0.299, 0.0957], ["O", 0.5011, 0.3196, 0.1735], ["O", 0.3277, 0.9245, 0.2859], ["Be", 0.422, 0.6335, 0.751], ["Be", 0.1776, 0.241, 0.3513], ["O", 0.8539, 0.154, 0.8729], ["O", 0.3868, 0.4349, 0.3222], ["Be", 0.4826, 0.1878, 0.5152], ["Be", 0.06, 0.786, 0.2221], ["O", 0.7426, 0.8954, 0.1051], ["O", 0.2698, 0.2488, 0.2377], ["O", 0.4276, 0.6669, 0.2324], ["O", 0.9959, 0.3766, 0.0487], ["O", 0.2721, 0.6557, 0.4604], ["O", 0.3149, 0.6455, 0.042], ["O", 0.0416, 0.2514, 0.2586], ["O", 0.9341, 0.9334, 0.9827], ["Hf", 0.2957, 0.1245, 0.7262], ["Hf", 0.213, 0.9256, 0.4505], ["O", 0.6892, 0.778, 0.6406], ["O", 0.1156, 0.1182, 0.0675], ["O", 0.7668, 0.2642, 0.6956], ["Be", 0.1703, 0.6732, 0.5567], ["Be", 0.0566, 0.4411, 0.931], ["O", 0.1062, 0.8261, 0.8279], ["Hf", 0.5941, 0.1914, 0.7572], ["O", 0.9194, 0.3675, 0.4911], ["O", 0.9202, 0.7708, 0.1792], ["O", 0.1678, 0.6888, 0.2057], ["Hf", 0.7608, 0.7953, 0.2679], ["Be", 0.8609, 0.5376, 0.8247], ["O", 0.5772, 0.8441, 0.2645], ["O", 0.705, 0.8038, 0.8764], ["Be", 0.8754, 0.8559, 0.0779], ["Be", 0.7422, 0.219, 0.9411], ["Hf", 0.0615, 0.9458, 0.6876], ["Hf", 0.0696, 0.371, 0.615], ["O", 0.0942, 0.5816, 0.9689], ["Be", 0.8868, 0.214, 0.7525], ["O", 0.5808, 0.054, 0.1943], ["O", 0.1693, 0.3578, 0.4436], ["Hf", 0.9355, 0.3939, 0.3101], ["Be", 0.7057, 0.5419, 0.1827], ["Be", 0.543, 0.6939, 0.3128], ["O", 0.1492, 0.0608, 0.8188], ["Be", 0.8504, 0.4038, 0.0556], ["O", 0.1666, 0.0933, 0.3768], ["O", 0.4407, 0.7293, 0.6513], ["O", 0.604, 0.9553, 0.4904], ["O", 0.1157, 0.5653, 0.6254], ["O", 0.7791, 0.1153, 0.5005], ["O", 0.2269, 0.4705, 0.1553], ["O", 0.8976, 0.0324, 0.3003], ["O", 0.4385, 0.0911, 0.6096], ["O", 0.5219, 0.6743, 0.4508], ["O", 0.4874, 0.5036, 0.7148], ["O", 0.428, 0.4628, 0.9572], ["O", 0.7153, 0.5762, 0.7585], ["O", 0.64, 0.3217, 0.8768], ["Hf", 0.3335, 0.401, 0.8075], ["O", 0.645, 0.1042, 0.9362], ["Hf", 0.7752, 0.9816, 0.8877], ["Hf", 0.2211, 0.5153, 0.3487], ["Hf", 0.4282, 0.5006, 0.1481], ["O", 0.5673, 0.2703, 0.5838], ["O", 0.0662, 0.8709, 0.3462], ["Hf", 0.1191, 0.9559, 0.9652], ["Hf", 0.7403, 0.306, 0.5254], ["O", 0.8246, 0.8397, 0.4261], ["O", 0.0023, 0.2231, 0.6791], ["O", 0.604, 0.5333, 0.0872], ["O", 0.2029, 0.0326, 0.5975], ["O", 0.1955, 0.3603, 0.9248], ["O", 0.762, 0.251, 0.326], ["O", 0.4202, 0.2354, 0.8135], ["O", 0.803, 0.4911, 0.9485], ["Be", 0.4132, 0.9248, 0.9324], ["Be", 0.5789, 0.7785, 0.929], ["O", 0.2939, 0.9026, 0.9989], ["O", 0.4643, 0.1748, 0.3767], ["Hf", 0.6085, 0.6026, 0.5989], ["O", 0.3878, 0.8789, 0.4952], ["Be", 0.6016, 0.9252, 0.1229], ["O", 0.1403, 0.8069, 0.5857], ["Be", 0.3763, 0.6077, 0.9276], ["Be", 0.3993, 0.7231, 0.5044], ["Hf", 0.5067, 0.908, 0.6461], ["Be", 0.9454, 0.9182, 0.4067], ["O", 0.4999, 0.6713, 0.8804], ["O", 0.0408, 0.5294, 0.3273], ["O", 0.292, 0.5912, 0.8063], ["O", 0.7708, 0.2727, 0.0676], ["Be", 0.4011, 0.2884, 0.2849], ["Hf", 0.7802, 0.9464, 0.5784], ["O", 0.9049, 0.6772, 0.7903], ["Hf", 0.647, 0.222, 0.1821], ["Hf", 0.0655, 0.0525, 0.2356], ["O", 0.5179, 0.8735, 0.0158]]}, "structure_after_r2scan": {"lattice_angstrom": [[10.931, 0.117, -0.139], [0.117, 10.652, 0.121], [-0.139, 0.121, 11.367]], "sites_fractional": [["Be", 0.7561, 0.7335, 0.7714], ["O", 0.8794, 0.9594, 0.7318], ["O", 0.7113, 0.4986, 0.518], ["O", 0.4108, 0.9626, 0.8027], ["O", 0.6521, 0.0374, 0.7263], ["O", 0.8277, 0.4868, 0.1877], ["Be", 0.1901, 0.5954, 0.0779], ["Be", 0.8194, 0.1277, 0.3606], ["O", 0.6623, 0.6079, 0.2917], ["Hf", 0.3071, 0.8029, 0.1523], ["O", 0.2403, 0.304, 0.6807], ["O", 0.1203, 0.8891, 0.1399], ["Hf", 0.4913, 0.9749, 0.3559], ["Hf", 0.6213, 0.4987, 0.904], ["Hf", 0.0763, 0.6438, 0.7941], ["O", 0.9714, 0.96, 0.5289], ["O", 0.9841, 0.4735, 0.8174], ["Hf", 0.1565, 0.2952, 0.0934], ["O", 0.5046, 0.3007, 0.1648], ["O", 0.3243, 0.9115, 0.2949], ["Be", 0.4228, 0.6329, 0.7555], ["Be", 0.1883, 0.2324, 0.3431], ["O", 0.8498, 0.1708, 0.8577], ["O", 0.3937, 0.4167, 0.3143], ["Be", 0.4747, 0.1908, 0.5054], ["Be", 0.061, 0.7767, 0.2255], ["O", 0.7309, 0.8584, 0.1211], ["O", 0.2733, 0.2298, 0.2273], ["O", 0.4076, 0.6464, 0.2491], ["O", 0.0004, 0.3938, 0.0599], ["O", 0.268, 0.6629, 0.4675], ["O", 0.3234, 0.6534, 0.0421], ["O", 0.0506, 0.2484, 0.2541], ["O", 0.92, 0.9254, 0.9915], ["Hf", 0.2968, 0.121, 0.7307], ["Hf", 0.2081, 0.9154, 0.4607], ["O", 0.6836, 0.7896, 0.646], ["O", 0.0967, 0.118, 0.0663], ["O", 0.7651, 0.2789, 0.6703], ["Be", 0.1665, 0.6621, 0.5615], ["Be", 0.0525, 0.4551, 0.9406], ["O", 0.0988, 0.8315, 0.8325], ["Hf", 0.5907, 0.2193, 0.721], ["O", 0.9235, 0.3646, 0.4649], ["O", 0.922, 0.759, 0.1903], ["O", 0.1742, 0.6812, 0.2048], ["Hf", 0.7586, 0.7627, 0.2768], ["Be", 0.8576, 0.5531, 0.8324], ["O", 0.5716, 0.8215, 0.2776], ["O", 0.6939, 0.8193, 0.8725], ["Be", 0.8655, 0.8416, 0.0878], ["Be", 0.7499, 0.234, 0.9388], ["Hf", 0.0606, 0.9507, 0.6899], ["Hf", 0.0846, 0.363, 0.5813], ["O", 0.103, 0.5942, 0.9665], ["Be", 0.886, 0.2309, 0.7378], ["O", 0.5793, 0.0378, 0.2048], ["O", 0.1869, 0.3449, 0.4339], ["Hf", 0.95, 0.4011, 0.2941], ["Be", 0.6972, 0.5327, 0.1855], ["Be", 0.5312, 0.676, 0.3246], ["O", 0.1475, 0.0655, 0.8207], ["Be", 0.853, 0.4258, 0.0573], ["O", 0.1678, 0.0851, 0.3802], ["O", 0.4428, 0.7294, 0.6565], ["O", 0.6027, 0.9643, 0.4995], ["O", 0.1111, 0.5492, 0.6265], ["O", 0.7834, 0.1194, 0.4887], ["O", 0.2362, 0.4668, 0.147], ["O", 0.9017, 0.0311, 0.2997], ["O", 0.4428, 0.1064, 0.616], ["O", 0.514, 0.6674, 0.4608], ["O", 0.4896, 0.497, 0.7226], ["O", 0.4271, 0.4592, 0.9576], ["O", 0.7117, 0.5838, 0.7654], ["O", 0.6456, 0.3189, 0.8639], ["Hf", 0.3259, 0.3994, 0.8138], ["O", 0.6791, 0.1031, 0.9923], ["Hf", 0.7781, 0.9942, 0.8838], ["Hf", 0.244, 0.5321, 0.3334], ["Hf", 0.4328, 0.4864, 0.1442], ["O", 0.5645, 0.2867, 0.5517], ["O", 0.0683, 0.8606, 0.3464], ["Hf", 0.1078, 0.959, 0.966], ["Hf", 0.7439, 0.3173, 0.5007], ["O", 0.8179, 0.8384, 0.423], ["O", 0.0019, 0.2294, 0.6655], ["O", 0.6018, 0.5333, 0.0859], ["O", 0.2061, 0.0288, 0.6033], ["O", 0.1934, 0.3552, 0.927], ["O", 0.7579, 0.2495, 0.3048], ["O", 0.4251, 0.2355, 0.8125], ["O", 0.7996, 0.5167, 0.9547], ["Be", 0.4071, 0.9269, 0.9368], ["Be", 0.5758, 0.7828, 0.9332], ["O", 0.2883, 0.9216, 0.0035], ["O", 0.4512, 0.1624, 0.3767], ["Hf", 0.6076, 0.6031, 0.609], ["O", 0.3885, 0.884, 0.5053], ["Be", 0.5971, 0.9107, 0.1325], ["O", 0.137, 0.7949, 0.6036], ["Be", 0.3765, 0.6097, 0.9293], ["Be", 0.3978, 0.7257, 0.5155], ["Hf", 0.5119, 0.9131, 0.6532], ["Be", 0.9438, 0.9125, 0.4017], ["O", 0.5003, 0.6719, 0.8814], ["O", 0.0598, 0.5308, 0.3333], ["O", 0.2916, 0.5966, 0.8075], ["O", 0.7754, 0.2996, 0.0589], ["Be", 0.4048, 0.2695, 0.2779], ["Hf", 0.7841, 0.9502, 0.5717], ["O", 0.8991, 0.6947, 0.7858], ["Hf", 0.6561, 0.2019, 0.1526], ["Hf", 0.0685, 0.0473, 0.2368], ["O", 0.5098, 0.8684, 0.0244]]}, "run_times": ["r²SCAN and HSE06 on the channel's crystal in our DFT code (8 atoms): 279 s on 16 vCPUs (AMD EPYC).", "melt, quench and vibrations of the glass with PET-MAD, 6 runs (115 atoms): 3,082 to 3,896 s each on 4 vCPUs (AMD EPYC).", "r²SCAN relaxation of the glass in our DFT code, 6 runs (115 atoms): 161 to 520 s each on 16 vCPUs (AMD EPYC, Intel Xeon).", "levels of the glass in our DFT code, once with HSE06 and twice with dielectric-dependent PBE0, 6 runs (115 atoms): 367 to 739 s each on 16 vCPUs (AMD EPYC, Intel Xeon).", "melt and quench of the insulator on the channel with PET-MAD, 10 runs (260 atoms): 1,056 to 2,362 s each on 16 vCPUs (AMD EPYC).", "r²SCAN relaxation of the stack in our DFT code, 10 runs (260 atoms): 331 to 962 s each on 16 vCPUs (AMD EPYC, Intel Xeon)."]}